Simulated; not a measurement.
{"formula": "InSn2Sb3", "space_group": "I4/mmm", "property": "orbital make-up of the electronic states", "method": {"name": "r²SCAN+rVV10, with Löwdin's projections of the states", "program": "our DFT code", "known_error": "In our tests on 61 crystals, our DFT code and VASP agreed within 0.05 eV on a centre and 1 point on a share nine times in ten, but another choice of orbitals often changes a share by 10 to 60% of itself, and typically moves a centre by 0.1 eV, or by 0.3 for an early metal's d and 0.7 for a metal's p."}, "notes": ["Our DFT code projects the states on free atoms' orbitals, made orthogonal by Löwdin's method, and our own script averages over energy, so counts and shares are approximate.", "A shell's centre is the mean energy of the middle 80% of its filled states, over all its element's atoms, and its marks are the means around their 10% and 90% points. Its count includes its share of the bonds, so a formally empty shell has one too.", "Energies are from the Fermi level, and states are counted down to −17 eV. A shell may have gaps between its marks, so its centre is a mean and needn't be a level. Weight in a distant band can pull a mark far out, and the centre too.", "Densities of states are of both spins, and are converged to about 5%, except beside narrow peaks and in dips. Those at the Fermi level are averaged over about 0.1 eV, so beside a steep edge they take in its tail.", "The rest of the states lies in shells that aren't named, such as most elements' outer s, or in no orbital, as between the atoms.", "These states are calculated without spin–orbit coupling, which would split In 5p, Sb 5p and Sn 5p."], "structure": {"cell": {"a": 4.308, "c": 18.235}, "sites": [["In", "2a", 0, 0, 0], ["Sn", "4e", 0, 0, 0.3327], ["Sb", "2b", 0, 0, 0.5], ["Sb", "4e", 0, 0, 0.1663]], "relaxed_in": "r²SCAN+rVV10", "starting_structure": "a calculated one from the Alexandria database"}, "values": {"filled_shells": {"In 5s": {"electrons_per_atom": 1.3, "centre_eV": -5.17, "lower_mark_eV": -9.4, "upper_mark_eV": -1.6}, "In 5p": {"electrons_per_atom": 1.8, "centre_eV": null, "lower_mark_eV": null, "upper_mark_eV": -0.7}, "Sn 5s": {"electrons_per_atom": 1.6, "centre_eV": -6.89, "lower_mark_eV": -10.7, "upper_mark_eV": -2.1}, "Sn 5p": {"electrons_per_atom": 2.3, "centre_eV": null, "lower_mark_eV": null, "upper_mark_eV": -0.8}, "Sb 5s": {"electrons_per_atom": 1.6, "centre_eV": -9.03, "lower_mark_eV": -11.0, "upper_mark_eV": -4.0}, "Sb 5p": {"electrons_per_atom": 3.4, "centre_eV": -2.75, "lower_mark_eV": -6.7, "upper_mark_eV": -0.5}}, "states_at_the_fermi_level_per_eV_per_atom": 0.5, "mean_states_per_eV_per_atom_in_ranges_from_the_fermi_level": {"−1.5 to 0 eV": 0.57, "−0.3 to 0 eV": 0.55, "0 to 0.3 eV": 0.43, "0 to 1.5 eV": 0.4}, "shares_at_the_fermi_level_percent": {"Sb 5p": 59, "Sn 5p": 18, "Sn 5s": 8, "In 5p": 7, "In 5s": 3, "Sb 5s": 3, "the rest": 2}, "states_at_the_fermi_level_per_eV_per_atom_of_its_element": {"In 5s": 0.1, "In 5p": 0.21, "Sn 5s": 0.11, "Sn 5p": 0.26, "Sb 5s": 0.033, "Sb 5p": 0.58}}, "ground_state": {"method": "r²SCAN+rVV10", "program": "our DFT code", "energy_above_hull_meV_per_atom": 52, "magnetic_order": "none"}, "notes_on_the_results": {"notes": ["Part of In 5p lies far down, among the s bands, which pull its lower mark down to −10.2 eV, and can pull its centre too, which comes out at −4.11 eV, so neither is given as a value.", "Part of Sn 5p lies far down, among the s bands, which pull its lower mark down to −9.8 eV, and can pull its centre too, which comes out at −3.50 eV, so neither is given as a value.", "Within 1.5 eV of the Fermi level the density of states, per eV and atom and averaged over about 0.1 eV, is highest (0.60) at the lower end of that range. Within 1.5 eV of the Fermi level it is lowest (0.28) at +1.05 eV."]}, "run_times": {"this_property": ["Our DFT code, r²SCAN+rVV10 single point with density of states (6 atoms, 9×9×9 k-mesh, 16×16×16 k-mesh for the density of states): 23 s on 16 vCPUs (AMD EPYC)."]}}